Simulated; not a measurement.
{"formula": "V6Rh5Pt", "space_group": "Immm", "property": "magnetic ground state among collinear orders", "method": {"name": "r²SCAN", "program": "dft", "known_error": "On metals of V to Ni other than oxides and halides in our tests, it told rightly whether a magnet has a net moment or is an antiferromagnet in 82 of 96, made strong magnets' net moments 14% too large on average, and gave moments to 13 of 22 that have no magnetic order. Its competing phases and elements may have used any of our builds. Put on one zero, their energies agreed within 0.13 meV per atom in nine of ten, but about one magnetic run in fifty ended in another state."}, "notes": ["The moments are spins alone, and a site's is that within a sphere whose radius is about 0.4 of its atom's shortest bond.", "A label such as V1 counts that element's sites, in the structure's order.", "The values with spin–orbit coupling rest on a further run, with no atom moved and the spins started along c. All the others leave it out.", "Plain r²SCAN's moments in the antiferromagnetic metals that we tested were about right where the measured ones are large, but 1 to 2 μB too high where those are about 2 μB or less. Plain r²SCAN also gives moments, small or large, to many metals that have no magnetic order."], "caution": "Some of these results are doubtful; see the notes after them.", "values": {"magnetic_order": "antiferromagnetic", "kind_of_order_is_decided_in_this_method": false, "net_moment_μB_per_formula_unit": 0.0, "site_moments_μB": {"V1": [1.14, -1.14], "V2": [0.87, -0.87]}, "with_spin_orbit": {"sizes_of_spin_moments_μB": {"V": {"from": 0.88, "to": 1.13}}}, "without_it_on_the_same_k_points": {"sizes_of_spin_moments_μB": {"V": {"from": 0.89, "to": 1.14}}}, "list_of_orders": [{"order": "spins opposed in none of the V2–V2 pairs at 2.69 Å, all of the V1–V2 pairs at 2.72 Å, none of the V1–V1 pairs at 3.60 Å and none of the V2–V2 pairs at 3.64 Å (0.7 μB on V)", "energy_meV_per_magnetic_atom": -16.7}, {"order": "the ground state's order (spins opposed in half of the V2–V2 pairs at 2.69 Å, half of the V1–V2 pairs at 2.72 Å, all of the V1–V1 pairs at 3.60 Å and all of the V2–V2 pairs at 3.64 Å)", "energy_meV_per_magnetic_atom": -16.2}, {"order": "spins opposed in all of the V2–V2 pairs at 2.69 Å, half of the V1–V2 pairs at 2.72 Å, none of the V1–V1 pairs at 3.60 Å and none of the V2–V2 pairs at 3.64 Å (0.5 to 0.9 μB on V)", "energy_meV_per_magnetic_atom": -13.9}, {"order": "no moments", "energy_meV_per_magnetic_atom": 0}]}, "structure": {"cell": {"a": 3.854, "b": 7.316, "c": 11.624}, "sites": [["V", "4g", 0, 0.2442, 0], ["V", "8l", 0, 0.2525, 0.3308], ["Rh", "2b", 0, 0.5, 0.5], ["Rh", "4i", 0, 0, 0.1673], ["Rh", "4j", 0.5, 0, 0.3338], ["Pt", "2c", 0.5, 0.5, 0]], "relaxed_in": "r²SCAN", "starting_structure": "a calculated one from the Alexandria database"}, "ground_state": {"method": "r²SCAN", "program": "dft", "energy_above_hull_meV_per_atom": 25}, "notes_on_the_results": {"notes": ["By their coarse meshes of k-points, the list's energies can be several meV off.", "The magnetic order is undecided, since the lowest states are too close to rank with confidence. One of them has a net moment of 1.0 μB per formula unit, and the values are for another. Spins are opposed in half of the V2–V2 pairs at 2.69 Å and in half of the V1–V2 pairs at 2.75 Å.", "This is the lowest state found from 27 collinear starts. The list's distances and energies, per V, are from rougher runs with fewer k-points, on the structure relaxed from parallel spins. With the two compared states relaxed and with the full k-points, this state lies 21 meV per V below the state without moments. The order that is lowest in the list ends 2.9 meV per V above this one. The list leaves out further states, from −13.9 up."]}}